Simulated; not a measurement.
{"formula": "La4Rh3Cu", "space_group": "Pmm2", "property": "orbital make-up of the electronic states", "method": {"name": "r²SCAN, with Löwdin's projections of the states", "program": "our DFT code", "known_error": "In our tests on 61 crystals, our DFT code and VASP agreed within 0.05 eV on a centre and 1 point on a share nine times in ten, but another choice of orbitals often changes a share by 10 to 60% of itself, and typically moves a centre by 0.1 eV, or by 0.3 for an early metal's d and 0.7 for a metal's p."}, "notes": ["Our DFT code projects the states on free atoms' orbitals, made orthogonal by Löwdin's method, and our own script averages over energy, so counts and shares are approximate.", "A shell's centre is the mean energy of the middle 80% of its filled states, over all its element's atoms, and its marks are the means around their 10% and 90% points. Its count includes its share of the bonds, so a formally empty shell has one too.", "Energies are from the Fermi level, and states are counted down to −12 eV, or −17 for La 5d. A shell may have gaps between its marks, so its centre is a mean and needn't be a level. Weight in a distant band can pull a mark far out, and the centre too.", "Densities of states are of both spins, and are converged to about 5%, except beside narrow peaks and in dips. Those at the Fermi level are averaged over about 0.1 eV, so beside a steep edge they take in its tail.", "The rest of the states lies in shells that aren't named, such as most elements' outer s, or in no orbital, as between the atoms. Most metals' empty p shells aren't projected on, so their neighbours' counts and shares take in part of that weight.", "The d shell of La is wide enough to take in part of the neighbours' states, so its weight in the filled states and at the Fermi level can be too high.", "The f shell of La is empty in the free atom, so its count is mixed in from other states, and its weight in the filled states and at the Fermi level depends much on the projection."], "structure": {"cell": {"a": 3.986, "b": 4.365, "c": 11.021}, "sites": [["La", "1a", 0, 0, 0], ["La", "1b", 0, 0.5, 0.2804], ["La", "1c", 0.5, 0, 0.5006], ["La", "1d", 0.5, 0.5, 0.7675], ["Rh", "1a", 0, 0, 0.737], ["Rh", "1b", 0, 0.5, 0.5427], ["Rh", "1c", 0.5, 0, 0.2117], ["Cu", "1d", 0.5, 0.5, 0.0674]], "relaxed_in": "r²SCAN", "starting_structure": "a calculated one from the Alexandria database"}, "values": {"filled_shells": {"La 5d": {"electrons_per_atom": 2.1, "centre_eV": -2.18, "lower_mark_eV": -3.8, "upper_mark_eV": -0.4}, "La 4f": {"electrons_per_atom": 0.2, "centre_eV": -1.87, "lower_mark_eV": -3.3, "upper_mark_eV": -0.4}, "Rh 4d": {"electrons_per_atom": 8.4, "centre_eV": -2.27, "lower_mark_eV": -3.3, "upper_mark_eV": -1.4}, "Cu 3d": {"electrons_per_atom": 9.7, "centre_eV": -3.37, "lower_mark_eV": -3.7, "upper_mark_eV": -2.4}}, "states_at_the_fermi_level_per_eV_per_atom": 0.62, "mean_states_per_eV_per_atom_in_ranges_from_the_fermi_level": {"−1.5 to 0 eV": 0.68, "−0.3 to 0 eV": 0.55, "0 to 0.3 eV": 0.68, "0 to 1.5 eV": 0.88}, "shares_at_the_fermi_level_percent": {"La 5d": 58, "Rh 4d": 11, "La 4f": 6, "Cu 3d": 1, "the rest": 23}, "states_at_the_fermi_level_per_eV_per_atom_of_its_element": {"La 5d": 0.73, "La 4f": 0.07, "Rh 4d": 0.19, "Cu 3d": 0.067}}, "ground_state": {"method": "r²SCAN", "program": "our DFT code", "energy_above_hull_meV_per_atom": 24, "magnetic_order": "none"}, "notes_on_the_results": {"notes": ["Within 1.5 eV of the Fermi level the density of states, per eV and atom and averaged over about 0.1 eV, is highest (1.70) at the lower end of that range. Within 1.5 eV of the Fermi level it is lowest (0.26) at −0.50 eV."]}, "run_times": {"this_property": ["Our DFT code, r²SCAN single point with density of states (8 atoms, 288 k-points, 1,530-point k-mesh for the density of states): 42 s on 16 vCPUs (AMD EPYC)."]}}